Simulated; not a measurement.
{"formula": "AgIn2SbTe2", "space_group": "Cmc2_1", "property": "point defect", "of": {"defect": "In vacancy"}, "method": {"name": "r²SCAN+rVV10 supercell at one k-point, searched from several starting structures in PBEsol, corrected for its size, and set against HSE06's band edges", "program": "VASP 6.6.1, with our DFT code for the band edges and the permittivity, and pydefect 0.10.1 for the correction"}, "notes": ["Only the nearest neighbours are listed, so longer bonds may be left out.", "The remaining notes are on the crystal's structure and ground state.", "r²SCAN+rVV10 puts Cu's and Ag's filled d levels too high, so such a compound's gap is typically 0.6 to 1.1 eV too narrow, and can close."], "caution": "Some of these results are doubtful; see the notes after them.", "structure": {"cell": {"a": 13.727, "b": 7.895, "c": 7.571}, "sites": [["Ag", "4a", 0, 0.1789, 0], ["In", "8b", 0.154, 0.3202, 0.4859], ["Sb", "4a", 0, 0.1376, 0.3532], ["Te", "8b", 0.168, 0.3369, 0.8666]], "relaxed_in": "r²SCAN+rVV10", "starting_structure": "a calculated one from the Alexandria database"}, "values": {"host_band_gap_eV": 0.47, "stable_charges": [0, -1, -2], "further_charges_may_be_stable": true, "transition_levels": [{"charges": "0/-1", "above_valence_band_eV": 0.07, "below_conduction_band_eV": 0.4, "kind": "shallow acceptor"}, {"charges": "-1/-2", "above_valence_band_eV": 0.26, "below_conduction_band_eV": 0.21}], "formation_energy_with_fermi_level_at_valence_band_top_eV": {"+1": 1.62, "0": 1.03, "-1": 1.1, "-2": 1.36, "-3": 2.12}, "formation_energy_with_fermi_level_in_mid_gap_eV": 0.86, "growth_for_these_energies": {"favours_the_defect": "most", "chemical_potentials_from_elements_at_0_K_eV": {"In": -0.45}, "in_equilibrium_with": ["the phases into which the crystal would decompose, in its place", "elemental Ag", "solid InTe (structure by analogy)", "solid AgInTe₂ from the Materials Project"]}, "opposite_growth": {"chemical_potentials_from_elements_at_0_K_eV": {"In": -0.4}, "in_equilibrium_with": ["the phases into which the crystal would decompose, in its place", "elemental Sb", "solid InSb from the Materials Project"], "adds_to_formation_energy_eV": 0.05}, "unpaired_electrons": {"-1": 0, "-2": 1}, "capture_of_a_carrier": {"charge_before": -2, "captures": "hole", "zero_phonon_line_eV": 0.26, "relaxation_energy_eV": 0.08, "mean_phonon_energy_meV": null, "huang_rhys_factor": null, "classical_barrier_to_nonradiative_capture_eV": null, "emission_peak_if_radiative_eV": 0.18, "emission_width_at_300_K_eV": 0.15}}, "ground_state": {"method": "r²SCAN+rVV10", "program": "our DFT code", "energy_above_hull_meV_per_atom": 85, "magnetic_order": "none"}, "notes_on_the_results": {"notes": ["Charges from +1 to −3 were calculated, in a supercell of 48 atoms whose images lie 10.9 Å apart. There, at one mean-value k-point, away from Γ, VASP relaxed 31 defect structures with PBEsol, and then, with r²SCAN+rVV10, the best at each charge that the defect held. A relaxation stops, often at its first step in the second functional, once it is predicted to gain under 4 meV more in the first or 8 meV in the second, and that gain is counted. One that runs out of steps may have up to 50 meV left. The size correction (after Kumagai and Oba) uses a static permittivity of 13.1 to 16.0 by axis, from our DFT code's perturbation theory with r²SCAN. That functional gives this crystal a direct gap of only 0.37 eV, so the permittivity is a rough one, from a coarse k-mesh that avoids the points of high symmetry.", "Aligned by the mean electrostatic potential, HSE06's valence-band top lies 0.17 eV below r²SCAN+rVV10's, and its conduction-band bottom 0.07 eV above r²SCAN+rVV10's, whose gap is 0.23 eV with the supercell's settings. These values leave out spin–orbit coupling, which narrows the ground state's gap by 0.08 eV. Unless it is said below, a deep level stays put while those edges move, so its depth changes by that edge's shift.", "The level (0/−1) is shallow: no deeper state of its hole was found by a search that began in PBEsol, and a hydrogen-like model with a calculated band mass of 1 free-electron masses binds it by roughly 0.068 eV. No positive state was found to be stable in the gap (though the crossing (+1/−1) lies only 0.26 eV inside the valence band).", "At a charge of −2, with one unpaired electron and 49% of the atoms' spin on one Sb, its nearest Sb (at first 2.75 Å away) moves about 0.55 Å inwards, and its 3 nearest Te (at first 2.86 to 2.89 Å away) move about 0.3 Å inwards. At a charge of −1, its nearest Sb (at first 2.75 Å away) moves about 0.3 Å inwards, and its 3 nearest Te (at first 2.86 to 2.89 Å away) move about 0.3 Å inwards.", "At a charge of +1 it or the atoms near it can rearrange, but the best such structure that was found misses being stable by 0.59 eV where it comes nearest: one Sb atom nearby moves 2.6 Å, into the empty site, and then has 3 Te at 2.88 to 2.98 Å and 1 In at 3.49 Å.", "These energies put the crystal 85 meV per atom above its competing phases of other formulas, so it is taken as level with them, which narrows the chemical potentials' range or fixes them.", "At a charge of −2 the defect can capture a hole from the valence-band top, which frees 0.26 eV. The atoms then move, by 4.2 amu^½ Å in mass-weighted distance, and give 0.08 eV to phonons, so the emission peaks at 0.18 eV. Of that relaxation, 0.02 eV is the correction for the cell's size, mostly for the ions' polarisation beyond it. The motion and its forces are only those within the cell. They relax too little within the cell for the phonons' energy to be told from noise, but by a classical estimate the band is 0.15 eV wide at half its height at 300 K. As it came, that energy is 12 meV, for a Huang–Rhys factor of 6.5, which is only for information. The two states' parabolas cross 0.11 eV up, which is the classical barrier to capture without light. Any error in HSE06's gap passes into these energies. With so little relaxation the barrier can't be told from noise either. In our tests in GaN, this method's emission peaks were 0.15 to 0.9 eV too low.", "At a charge of −1 or above, the vacancy's holes can bond the anions around it in many ways. So further starting structures brought those anions together, or moved one towards the empty site. The most promising new structures, if any, were also relaxed in r²SCAN+rVV10, and count where it finds them clearly lower. A still lower one isn't ruled out. That near the conduction-band bottom, and at so high a charge, (−1/−2) may not lie in the gap at all, given the error of the correction for the cell's size.", "The closed shell at a charge of −3 didn't come out stable, but may be, since in r²SCAN the size correction and the valence-band top's move to HSE06's come to over two thirds of its level's height.", "No growth is in equilibrium with so unstable a crystal. Its own atoms' chemical potentials are on average 0.08 eV higher than those that are used, and one element's may be many times that, which would shift the formation energies, but not the levels."], "on_the_method": {"known_error": "This sort of defect wasn't checked systematically, but donors' levels deeper than 0.1 eV were 0.4 eV from measured ones on average, and anion vacancies' 0.6 eV; formation energies were 0.5 eV off for Schottky and Frenkel pairs, nearly all in halides, and a like calculation of neutral oxygen vacancies was 0.8 eV off."}}, "run_times": {"this_property": ["Our DFT code, r²SCAN single point, 2 runs (12 atoms): 17 s (3×3×3 k-mesh) and 32 s (96 k-points) on 4 vCPUs (AMD EPYC).", "Our DFT code, r²SCAN single point with band energies (12 atoms, 72 k-points, bands at 76 k-points): 24 s on 16 vCPUs (AMD EPYC).", "Our DFT code, r²SCAN single point with band energies, 5 runs (12 atoms, 72 k-points): from 34 s (bands at 7 k-points) to 37 s (bands at 10 k-points) on 4 vCPUs (AMD EPYC), summing to 2.9 min.", "Our DFT code, HSE06 single point with band energies, 2 runs (12 atoms, 36 k-points): 3.8 min (bands at 4 k-points) and 5.8 min (bands at 3 k-points) on 16 vCPUs (Intel Xeon).", "Our DFT code, HSE06 single point (12 atoms, 36 k-points): 4.2 min on 16 vCPUs (Intel Xeon).", "Our DFT code, r²SCAN single point with band energies (12 atoms, 60 k-points, bands at 4 k-points): 22 s on 4 vCPUs (Intel Xeon).", "Our DFT code, r²SCAN DFPT permittivity and Born charges with their ground state (12 atoms, 3×3×3 k-mesh): 3.1 min on 16 vCPUs (AMD EPYC).", "Our DFT code, r²SCAN DFPT Γ-point phonons with their ground state (12 atoms, 3×3×3 k-mesh): 54 min on 16 vCPUs (Intel Xeon).", "pydefect, finite-size charge corrections, 35 runs: 2 to 4 s each on 4 vCPUs (Intel Xeon), summing to 87 s.", "Its runs, timed or not, include those on the perfect crystal, and any on an element, but not those behind its hull of competing phases."]}}